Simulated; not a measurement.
{"material": "amorphous In₅₂Si₂₈W₂₀ oxide", "nominal_atomic_percent": {"In": 17.69, "O": 65.99, "Si": 9.52, "W": 6.8}, "how_its_cells_were_made": "The learned potential PET-MAD-S 1.6 cooled 6 melts of about 102 atoms (starting temperature 3500 to 4100 K) at 76 to 91 K/ps, with its pressure corrected to DFT's, to 45% of their starting temperature, and then to 300 K in a few ps. VASP, in r²SCAN+rVV10 without spin, then relaxed each glass's atoms and volume at 0 K. Springs kept the hot anions from pairing. So fast a quench leaves more disorder than a real glass has, and the composition may really crystallise or unmix.", "cell": "Number 4 of 5. One cell's values scatter about the glass's.", "atoms_in_the_cell": {"In": 18, "O": 66, "Si": 9, "W": 7}, "structure": {"method": "A learned potential's quench, last relaxed in r²SCAN+rVV10 by our DFT code.", "cubic_cell_side_angstrom": 11.266, "positions_angstrom": {"In": [[10.76, 3.3, 9.04], [4.01, 10.25, 7.3], [6.56, 8.96, 5.86], [7.44, 3.45, 5.41], [4.97, 1.68, 0.96], [9.05, 8.08, 10.11], [11.25, 3.67, 3.37], [11.08, 1.47, 0.41], [10.06, 4.89, 0.5], [0.93, 7.33, 10.25], [3.21, 2.83, 3.39], [4.05, 10.75, 4.04], [3.55, 7.63, 4.09], [5.58, 5.16, 2.47], [8.07, 2.84, 2.04], [7.15, 4.46, 10.69], [7.62, 0.44, 7.18], [2.61, 3.67, 0.25]], "O": [[9.51, 10.7, 7.83], [0.33, 0.5, 2.22], [9.01, 0.93, 0.48], [6.46, 8.23, 1.22], [3.07, 1.01, 9.12], [7.3, 1.09, 9.22], [10.74, 1.03, 5.49], [8.25, 7.66, 5.36], [11.14, 5.58, 2.14], [8.07, 4.85, 1.26], [8.18, 1.01, 3.23], [8.42, 5.1, 6.53], [9.72, 3.37, 4.74], [4.62, 2.53, 7.67], [8.66, 2.2, 6.71], [2.09, 5.76, 0.49], [7.4, 6.91, 10.38], [3.21, 8.99, 8.61], [10.95, 6.54, 5.97], [3.73, 5.68, 8.13], [6.69, 9.55, 3.62], [3.97, 3.12, 5.21], [2.16, 7.4, 5.54], [4.44, 9.16, 5.43], [4.38, 3.56, 1.73], [5.53, 5.82, 0.44], [1.72, 7.67, 2.63], [1.27, 2.04, 4.12], [6.85, 2.48, 0.33], [8.17, 9.95, 10.31], [10.39, 6.82, 11.0], [10.94, 9.09, 9.58], [1.12, 5.31, 4.17], [1.02, 10.87, 7.69], [10.14, 2.98, 1.74], [3.46, 5.73, 3.06], [6.1, 10.28, 7.44], [2.86, 1.44, 0.48], [1.05, 11.22, 10.57], [1.09, 5.77, 8.93], [0.56, 3.33, 10.87], [6.07, 7.31, 7.25], [2.46, 8.26, 11.03], [10.29, 10.36, 4.01], [8.65, 9.77, 2.04], [9.17, 4.16, 10.0], [5.73, 7.07, 3.51], [4.25, 3.16, 10.25], [10.5, 1.23, 9.49], [6.42, 4.82, 8.77], [4.35, 1.1, 2.92], [6.25, 1.76, 5.86], [6.16, 11.25, 0.52], [8.01, 10.45, 5.45], [1.9, 10.57, 4.3], [11.09, 3.19, 7.07], [6.83, 3.78, 3.48], [1.81, 4.99, 6.54], [5.03, 8.11, 10.31], [3.88, 0.57, 5.98], [9.11, 7.41, 8.06], [2.31, 3.48, 8.59], [3.74, 10.44, 10.76], [1.78, 3.77, 2.21], [5.76, 4.83, 6.05], [4.32, 9.08, 2.69]], "Si": [[10.13, 2.43, 6.04], [2.62, 0.33, 10.58], [2.2, 5.02, 8.07], [1.23, 6.11, 5.55], [3.63, 8.92, 10.17], [5.86, 8.49, 2.68], [3.61, 2.53, 8.91], [4.66, 2.01, 6.12], [6.07, 7.28, 11.22]], "W": [[10.99, 10.8, 8.81], [8.49, 10.57, 3.57], [0.49, 0.34, 3.99], [1.7, 5.96, 2.26], [5.48, 5.67, 7.56], [7.62, 0.31, 10.79], [9.2, 6.67, 6.48]]}}, "density": {"method": "The volume that VASP's r²SCAN+rVV10 gave after the learned potential's quench.", "known_error": "It was 4% from the measured density (root mean square) in 45 oxide glasses and dense films.", "g_per_cm3": 5.41}, "thermal_conductivity": {"method": "Calculated by the harmonic theory of Allen and Feldman, in r²SCAN+rVV10 without spin, by our plane-wave PAW DFT code. That relaxed the cell's atoms again at its volume, to 0.003 eV/Å, and found its force constants by perturbation theory, at 500 eV and Γ. They were interpolated to 4×4×4 wavevectors, with the long-ranged forces of the Born charges. A mode's diffusivity sums its couplings to the others by the heat flux, and we gave that sum's delta function a Gaussian's standard deviation of 1.1 meV, which is four spacings of the lower half of the modes. The modes have Bose–Einstein statistics, and the structure is frozen at every temperature. Anharmonicity, the long free paths of sound waves, any electrons' heat and a film's interfaces are left out.", "known_error": "It usually reads low, and it failed its check on films. For about 55 bulk oxide glasses at room temperature, it gave a median 0.8 of the measured value, and 0.65 to 1.1 for eight in ten. About a quarter of those were measured as diffusivities, which we multiplied by our own heat capacities. For 19 oxide and nitride films the median was 0.8 too, but that range was 0.5 to 1.6, and it predicted the changes between one laboratory's films no better than assuming none. In–Zn and In–Ga–Zn oxides read 0.45 to 0.75, and no oxide of Hf or Zr could be checked. Other temperatures are nearly unchecked, and the cold values can be much lower still, as Si₃N₄'s was at 100 K.", "cautions": ["Some of these results are doubtful; see the notes after them."], "at_300_k_w_per_m_k": 0.55, "along_x_y_and_z_at_300_k_w_per_m_k": [0.595, 0.535, 0.519], "by_temperature_w_per_m_k": {"100 K": 0.339, "150 K": 0.426, "200 K": 0.483, "250 K": 0.522, "300 K": 0.55, "400 K": 0.587, "500 K": 0.608, "600 K": 0.622}, "notes_on_the_results": {"cautions": ["In this cell, some interpolated modes away from Γ are imaginary, and are left out."]}}, "dielectric_response": {"method": "Perturbation theory in r²SCAN+rVV10 by our DFT code, on a shifted 2×2×2 mesh, with the ions' part from the harmonic modes at Γ. One soft mode can dominate that part in a cell.", "known_error": "These weren't themselves checked against measurements. In 356 oxide cells both constants were a median 2% above those of a method in VASP, whose static constant erred by about 25% against measured oxides. That one was 1.6 to 1.8 times too high for five of nine films with much La or Zr, and only 0.4 to 0.6 of the four highest measured constants, those of Nb₂O₅, SrTa₂O₆, LaLuO₃ and a bismuth borate.", "electronic_dielectric_constant": 3.38, "static_dielectric_constant": 10.3, "mean_born_charges_e": {"In": 3.33, "O": -1.86, "Si": 3.35, "W": 4.69}}, "notes_on_the_results": {"remarks": ["One melt gave no relaxation. The relaxation stalled."]}, "run_times": ["r²SCAN+rVV10 relaxation, perturbation theory with a field and Allen–Feldman sums in our DFT code (100 atoms): 596 s on 16 vCPUs (AMD EPYC)."]}